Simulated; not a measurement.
{"formula": "Y3Au3Bi4", "space_group": "I-43d", "property": "point defect", "of": {"defect": "Bi vacancy"}, "method": {"name": "HSE06 supercell at one k-point, with the atoms held where r²SCAN+rVV10 left them after a search in PBEsol, and corrected for its size", "program": "VASP 6.6.1, with our DFT code for the band gap and the permittivities, and pydefect 0.10.1 for the correction", "known_error": "Seven anion vacancies' levels were 0.5 eV from measured ones on average."}, "notes": ["Charges from +3 to −3 were calculated, in a supercell of 60 atoms whose images lie 10.1 Å apart. There, at one mean-value k-point, away from Γ, VASP relaxed 16 defect structures with PBEsol, and then, with r²SCAN+rVV10, the best at each charge that the defect held. A relaxation stops, often at its first step in the second functional, once it is predicted to gain under 4 meV more in the first or 8 meV in the second, and that gain is counted. One that runs out of steps may have up to 50 meV left. The size correction (after Kumagai and Oba) uses a static permittivity of 38.", "The remaining notes are on the crystal's structure and ground state.", "Without spin–orbit coupling, the gap in r²SCAN+rVV10 of a compound of Pb, Bi or Po can be far wider than the real one, as it is in PbTe and Bi₂Te₃.", "With spin–orbit coupling a gap in r²SCAN+rVV10 is usually too narrow, so it needn't be nearer the real one than the gap without."], "caution": "Some of these results are doubtful; see the notes after them.", "values": {"host_band_gap_eV": 0.74}, "structure": {"cell": {"a": 10.061}, "sites": [["Y", "12a", 0.375, 0, 0.25], ["Au", "12b", 0.875, 0, 0.25], ["Bi", "16c", 0.0904, 0.0904, 0.0904]], "relaxed_in": "r²SCAN+rVV10", "starting_structure": "a calculated one from the Alexandria database"}, "ground_state": {"method": "r²SCAN+rVV10", "program": "our DFT code", "energy_above_hull_meV_per_atom": 0, "magnetic_order": "none"}, "notes_on_the_results": {"notes": ["VASP then ran HSE06 on six of the defect's structures and on the perfect cell, with the atoms held. Those are the states that were stable in r²SCAN or might become so, and the hybrid hasn't tested any other charge. The valence-band top is the perfect cell's highest level, moved by r²SCAN's step from its k-point to the true top, and the gap of 0.7 eV is HSE06's by our DFT code. These values leave out spin–orbit coupling, which narrows the ground state's gap by 0.18 eV.", "As the Fermi level rises through the gap, the defect's charge seems to go from +3 to +1, then 0, then −1. (+3/+1) isn't settled: at a charge of +2, not every starting structure settled in the search for a distortion that traps its electron. Whatever that state's energy, the charges +3 and +1 cross 0.12 eV above the valence-band top and 0.63 eV below the conduction-band bottom. The charge of +1 may not be stable at all, since the state at a charge of +2 may lie lower. (+1/0) isn't settled, and came out 0.54 eV above the valence-band top and 0.21 eV below the conduction-band bottom. (0/−1) isn't settled, and came out 0.61 eV above the valence-band top and 0.13 eV below the conduction-band bottom.", "Counting from the valence-band top, the study from r²SCAN+rVV10's energies, in the same gap, has (+1/0) at 0.48 eV; (0/−1) at 0.55 eV.", "At a charge of +3, its 3 nearest Au (at first 2.85 Å away) move by under 0.05 Å on average, and its 3 nearest Y (at first 3.41 Å away) move about 0.1 Å outwards. At a charge of +1, its 3 nearest Au (at first 2.85 Å away) move about 0.15 Å inwards, and its 3 nearest Y (at first 3.41 Å away) move about 0.1 Å outwards. At a charge of 0, with one unpaired electron and 44% of the atoms' spin on four Y, one Au and one Bi, its 3 nearest Au (at first 2.85 Å away) move about 0.15 Å inwards, and its 3 nearest Y (at first 3.41 Å away) move about 0.05 Å outwards. At a charge of −1, its 3 nearest Au (at first 2.85 Å away) move about 0.15 Å inwards, and its 3 nearest Y (at first 3.41 Å away) move about 0.05 Å outwards.", "At a charge of +3 a carrier has a wide orbital, which in so small a cell gains up to 0.09 eV too much by exchange with itself, so it may be bound that much less.", "Not every starting structure settled in the search for a distortion that traps an electron at a charge of +3, so a lower state at a charge of +2 may have been missed.", "In r²SCAN another spin lay about as low at a charge of −1. The hybrid wasn't run with that spin, so such a charge may be more stable than it seems here.", "The remaining notes are on the crystal's structure and ground state.", "The ground state's band edges weren't searched for again with spin–orbit coupling, so its gap with that may be too wide."]}, "run_times": {"this_property": ["Our DFT code, r²SCAN single point, 2 runs (20 atoms): 17 s (3×3×3 k-mesh) and 31 s (5×5×5 k-mesh) on 4 vCPUs (AMD EPYC).", "Our DFT code, r²SCAN single point with band energies, 3 runs (20 atoms, 4×4×4 k-mesh): from 13 s (bands at 20 k-points) to 18 s (bands at 19 k-points) on 16 vCPUs (AMD EPYC), summing to 47 s.", "Our DFT code, r²SCAN single point with band energies (20 atoms, 32 k-points, bands at 4 k-points): 23 s on 4 vCPUs (AMD EPYC).", "Our DFT code, HSE06 single point with band energies (20 atoms, 3×3×3 k-mesh, bands at 3 k-points): 2.8 min on 16 vCPUs (AMD EPYC).", "Our DFT code, r²SCAN DFPT Γ-point phonons, permittivity and Born charges with their ground state (20 atoms, 5×5×5 k-mesh, further k-points of its own for the field's response): 4.3 min on 16 vCPUs (AMD EPYC).", "pydefect, finite-size charge corrections, 26 runs: 2 to 3 s each on 4 vCPUs, summing to 59 s.", "Its runs, timed or not, include those on the perfect crystal, and the semilocal search for the defect's structures."]}}